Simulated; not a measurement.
{"formula": "K2NiVS4", "space_group": "Fddd", "property": "relaxed structure and formation energy", "method": {"name": "r²SCAN+rVV10", "program": "dft"}, "notes": ["A learned potential took the relaxation's first steps, and DFT finished it. No distortion of lower symmetry was looked for, except any that an order of spins or orbitals brings, so the crystal may be unstable against one.", "The hull is built from a list of measured and predicted phases of these elements, in the same method. Most of those were relaxed by a learned potential and then loosely by DFT, which in a few left the potential's cell as it was.", "In our tests the cohesive energies of 22 transition metals missed by 0.4 eV per atom on average, and a compound carries its elements' errors in proportion.", "r²SCAN's large moments can open a gap in a chalcogenide or pnictide of Fe, Co or Ni that is really a metal, as FeSe is, though a real gap may also be over twice as wide.", "r²SCAN+rVV10 can choose the wrong magnetic order, or give one to a crystal that really has none."], "values": {"formation_energy_eV_per_atom": -1.174, "energy_above_hull_meV_per_atom": 0, "cohesive_energy_eV_per_atom": 4.17, "band_gap_eV": 0.38, "gap_is_direct": false, "least_direct_gap_eV": 0.58, "density_g_per_cm3": 2.77, "volume_Å3_per_atom": 23.69, "magnetic_order": "antiferromagnetic", "kind_of_order_is_decided_in_this_method": true, "net_moment_μB_per_formula_unit": 0.0, "dimensions_of_bonding": 3, "is_polar": false, "nearest_neighbours_Å": {"V–S": 2.17, "Ni–S": 2.22, "K–S": 3.28}, "neighbours": {"K": "8 S at 3.28 to 3.41 Å", "Ni": "4 S at 2.22 Å and 2 V at 2.66 Å [NiS₄ tetrahedron, angles 104 to 115°]", "V": "4 S at 2.17 Å and 2 Ni at 2.66 Å [VS₄ tetrahedron, angles 107 to 113°]", "S": "1 V at 2.17 Å, 1 Ni at 2.22 Å (V–S–Ni 74°) and 4 K at 3.28 to 3.41 Å"}, "shortest_distances_of_other_pairs_Å": {"K–Ni": 3.83, "K–V": 3.83}, "lowest_mixture_of_other_formulas": [{"formula": "K3VS4", "space_group": "Pnma", "share_of_atoms": 0.5, "formation_energy_eV_per_atom": -1.392, "structure_is_from": "the Materials Project"}, {"formula": "KNi2VS4", "space_group": "Ama2", "share_of_atoms": 0.5, "formation_energy_eV_per_atom": -0.957, "structure_is_by_analogy": true}], "energy_above_that_mixture_meV_per_atom": 0}, "structure": {"origin_choice": 2, "cell": {"a": 5.319, "b": 12.81, "c": 22.253}, "sites": [["K", "16g", 0.125, 0.125, 0.3024], ["Ni", "8a", 0.125, 0.125, 0.125], ["V", "8b", 0.125, 0.125, 0.625], ["S", "32h", 0.1181, 0.2754, 0.8213]], "relaxed_in": "r²SCAN+rVV10", "before_relaxation": {"source": "a calculated one from the Alexandria database", "space_group": "Fddd", "origin_choice": 2, "cell": {"a": 5.376, "b": 13.09, "c": 22.815}, "sites": [["K", "16g", 0.125, 0.125, 0.3028], ["Ni", "8a", 0.125, 0.125, 0.125], ["V", "8b", 0.125, 0.125, 0.625], ["S", "32h", 0.1189, 0.2786, 0.8217]]}}, "notes_on_the_results": {"notes": ["Through its 4 S, Ni shares edges with 2 V. Through its 4 S, V shares edges with 2 Ni. That count leaves out K.", "The formation energy is relative to bcc K, ferromagnetic fcc Ni, bcc V and orthorhombic S₈.", "Another structure of this formula, one built by analogy with a form of K₂NiCrS₄, in space group Fddd too, lies 4 meV per atom below the crystal, which counts as a tie, and has nearly the same volume.", "The relaxed crystal is itself among the listed phases, one from Alexandria.", "The band gap is indirect, from the zone-boundary point k = (0.5, 0.5, 0.5) to the zone-boundary point k = (0, 0, 1). The least direct gap lies at the zone-boundary point k = (0, 0, 1). Here k is in the reciprocal axes of the conventional cell."], "on_the_method": {"known_error": "On compounds with a large volume per atom in our tests, it missed measured formation enthalpies by 0.06 eV per atom and volumes by 1.7% on average. Its competing phases and elements may have used any of our builds. Put on one zero, their energies agreed within 0.13 meV per atom in nine of ten, but about one magnetic run in fifty ended in another state."}}, "run_times": {"relaxation_and_ground_state": ["The learned potential PET-OMat, first guess at the structure, which DFT may not use (16 atoms): 8 s on 4 vCPUs (Intel Xeon).", "r²SCAN+rVV10 single point, 4 runs (16 atoms): from 15 s (40 k-points, light settings) to 54 s (40 k-points, spin-polarised, light settings) on 4 vCPUs (Intel Xeon), summing to 2.5 min.", "r²SCAN+rVV10 single point, 8 runs (spin-polarised): from 8 s (16 atoms, 48 k-points, light settings) to 21 s (32 atoms, 20 k-points, light settings) on 16 vCPUs, summing to 2.0 min.", "r²SCAN+rVV10 relaxation (16 atoms, 81 k-points, spin-polarised, 6 steps): 22 s on 16 vCPUs (AMD EPYC).", "r²SCAN+rVV10 single point with band energies, 2 runs (16 atoms, 160 k-points, spin-polarised): 24 s (bands at 24 k-points) and 41 s (bands at 78 k-points) on 16 vCPUs.", "Together these used 66 vCPU-minutes."]}}